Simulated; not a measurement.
{"step": "AlH3Cl* + Cu* → AlH2Cl* + CuH*", "face": "Cu(111)", "about": "Part of a network of reactions for the thermal atomic layer deposition of Cu on itself. The slab was cut from the crystal at rev-vdW-DF2's lattice (a = 3.608 Å), and is 6.2 Å thick, with its lowest 50% of atoms held. In rev-vdW-DF2's tests of this slab with Cl, CO and an adatom, a finer k-mesh than the energies' moved an energy of adsorption by up to 0.02 eV (1.4%), a wider cell (where the site was the same) by 0.03 eV (2.2%), and more held layers by 0.04 eV (3.0%), where the percentages are of those energies' mean size.", "method": "Plane-wave PAW DFT in our DFT code. rev-vdW-DF2 made the structures and vibrations, from starts that learned potentials proposed, and r²SCAN+rVV10, optB88-vdW and RPBE are single points on those structures. optB88-vdW is close kin to rev-vdW-DF2, so their agreement shows little, and RPBE has no dispersion, so it binds large fragments too weakly. A star marks what is adsorbed. Each fragment is alone in its cell on a clean face, where a film that grows is crowded and rough. Energies are electronic, with no zero-point energy unless they say so. The slab is Cu64, with its lowest 32 atoms held, in a cell of 0.90 nm² by 22.5 Å, with a dipole correction. Its k-mesh is 2×2 shifted for structures and 4×4 shifted for energies, which are extrapolated from a Gaussian smearing of 0.2 eV. Each energy had a search for lower electronic states. rev-vdW-DF2's also tested for a magnet, and the other methods have spin only where it found one. Wavenumbers are with the slab held still, so by the reduced mass the stretch of a bond to one of its atoms is too low, by up to about half where that atom is much the lighter. Reactants and products are each at their lowest found, and apart, from runs that aren't among those timed here. Atoms count as bonded within 1.22 times the sum of their covalent radii plus 0.1 Å, and hollows of different stacking aren't told apart.", "search": "The learned potential PET-MAD began 36 scans and 80 guesses with the bonds half made, and refined the lowest, which it also tried at 24 other places. Another learned potential climbed from 32 copies of the lowest tops. DFT tried 2 of the lowest paths, and a lower one may exist. Moves between sites and conformers are taken to be faster than the step. One calculator jumped between all these structures, which is the likely cause of any warning on its trajectory's energy.", "known_errors": ["Against 15 barriers of small molecules on Ru, Rh, Ir and NiAl, derived from measurements (three are those of functionals that match molecular beams, one of them RPBE), the mean absolute error was 0.41 eV (46% of the mean size) in rev-vdW-DF2, 0.50 (55%) in r²SCAN+rVV10, 0.35 (39%) in optB88-vdW and 0.16 (18%) in RPBE. On average rev-vdW-DF2 put the 7 from the gas 0.56 eV (77%) too low, the 5 splittings on the surface 0.29 eV (31%) too low and the 3 recombinations 0.28 eV (22%) too high. In rev-vdW-DF2, 29 differences between them of over 0.2 eV (0.87 on average) were 58% off, and 86% had the right sign. So rev-vdW-DF2 missed our pass mark (0.2 eV and 25%, with differences under 50% off and 85% right in sign). RPBE met it. Trends between faces are barely tested. No measured case had a halogen, a precursor or a large ligand, or was on Mo or a silicide.", "In all 26 whole reactions that were checked against tabulated enthalpies (of metal halides, carbonyls and RuO₄), all four methods put the way from the gaseous precursor to the film too far uphill, by a mean 1.6 to 1.9 eV a molecule (47% to 57% of the mean size). Their spread doesn't show this error, and how it's shared among the steps is unknown.", "A random 162 steps were searched again on PET-MAD alone, about three times as hard and from another seed. In rev-vdW-DF2 its top was over 0.1 eV lower (about 14% of a typical barrier) in 24, and that much higher in 11. Only 10 of the lower ones were converged saddles that lead to the products, and those were at most 0.5 eV lower.", "As a test of the program alone, VASP made r²SCAN+rVV10 single points on the same structures for 1099 steps of smaller fragments without spin. Its barriers differed from our DFT code's by a mean 0.004 eV (0.6% of their mean size), and by at most 0.03."], "outcome": "The top is a saddle that was converged on DFT's forces, with a negative curvature along its mode. DFT relaxations from its two sides gave the structures before and after it. Those could stop at 0.05 eV/Å, so either may be a shelf and no true minimum. It's the highest point of a path of several stages, not all of which DFT followed.", "top_above_the_reactants_eV": {"rev-vdW-DF2": 0.24, "r²SCAN+rVV10": 0.19, "optB88-vdW": 0.29, "RPBE": 0.32, "range": "0.13 eV, 50% of their mean size (0.10 eV without RPBE)"}, "reaction_energy_eV": {"rev-vdW-DF2": 0.16, "r²SCAN+rVV10": 0.1, "optB88-vdW": 0.22, "RPBE": 0.2, "range": "0.12 eV, 71% of their mean size (0.12 eV without RPBE)", "signs": "agree"}, "rates": {"about": "By transition-state theory, at kT/h over the highest in free energy of the top and the two sides, with no tunnelling, diffusion or count of equivalent paths. Where two fragments meet, a constant is per site, and is to be multiplied by both coverages. The adsorbate's atoms vibrate harmonically on a rigid slab, with imaginary modes and those under 50 cm⁻¹ raised to that, which understates the entropy of what is loosely bound.", "°C": [200, 300, 400], "forward": {"rev-vdW-DF2_zero_point_change_to_the_top_eV": -0.09, "rev-vdW-DF2_prefactor_over_the_top_at_300_°C_per_s": "1.2e+13", "log10_rate_constant_per_s": {"rev-vdW-DF2": [11.5, 11.8, 12.0], "r²SCAN+rVV10": [12.0, 12.2, 12.4], "optB88-vdW": [10.9, 11.3, 11.7], "RPBE": [10.6, 11.1, 11.4], "range": [1.4, 1.1, 1.0], "range_without_RPBE": [1.1, 0.9, 0.7]}}, "backward": {"rev-vdW-DF2_zero_point_change_to_the_top_eV": -0.03, "rev-vdW-DF2_prefactor_over_the_top_at_300_°C_per_s": "1.3e+13", "log10_rate_constant_per_s": {"rev-vdW-DF2": [12.5, 12.7, 12.8], "r²SCAN+rVV10": [12.4, 12.5, 12.7], "optB88-vdW": [12.6, 12.7, 12.8], "RPBE": [12.0, 12.3, 12.4], "range": [0.6, 0.4, 0.4], "range_without_RPBE": [0.2, 0.2, 0.1]}}}, "in_rev-vdW-DF2": {"apart": {"AlH3Cl*": "Al to 3 Cu; H to 1 Cu (×3)", "Cu*": "Cu to 3 Cu", "AlH2Cl*": "Al to 3 Cu; H to 1 Cu (×2)", "CuH*": "Cu to 3 Cu; H to 3 Cu"}, "along_the_path": {"before": {"eV_against_the_top_on_the_structures_mesh": -0.15, "parting_Al1–H3_Å": 1.84, "forming_H3–Cu6_Å": 1.76, "bonded": "Al to 3 Cu; H to 1 Cu (×3); Cu to 3 Cu"}, "top": {"eV_against_the_top_on_the_structures_mesh": 0.0, "parting_Al1–H3_Å": 2.52, "forming_H3–Cu6_Å": 1.73, "bonded": "Al to 3 Cu; H to 1 Cu (×3); Cu to 3 Cu"}, "after": {"eV_against_the_top_on_the_structures_mesh": -0.1, "parting_Al1–H3_Å": 3.13, "forming_H3–Cu6_Å": 1.82, "bonded": "Al to 3 Cu; H to 3 Cu; H to 1 Cu (×2); Cu to 3 Cu"}}, "at_the_top": {"bonds_to_the_slab_Å": {"Al1–Cu(s)": [2.46, 2.46, 2.46], "H3–Cu(s)": [1.67], "H4–Cu(s)": [1.64], "H5–Cu(s)": [1.64], "Cu6–Cu(s)": [2.36, 2.37, 2.48]}, "own_bonds_Å": {"Al1–Cl2": 2.12, "Al1–H4": 1.76, "Al1–H5": 1.75, "H3–Cu6": 1.73}, "bader_charge_e": 0.15, "bader_charges_e": {"Al1": 2.11, "Cl2": -0.81, "H3": -0.22, "H4": -0.54, "H5": -0.54, "Cu6": 0.14}, "work_function_eV": {"clean": 5.02, "with_it": 5.12}, "d_band_centre_of_the_bonded_atoms_when_clean_eV": -2.44, "largest_move_of_a_slab_atom_Å": 0.12, "wavenumbers_cm-1": "158i 45i 46 55 98 124 171 183 187 314 440 527 557 1086 1101 1152 1324 1339", "structure_Å": "Al1 0.00 0.00 1.99; Cl2 0.04 0.61 4.01; H3 -0.09 2.46 1.44; H4 1.40 -1.03 1.70; H5 -1.42 -0.98 1.71; Cu6 -0.01 4.14 1.84; Cu(s) -1.36 -0.77 0.08; Cu(s) 1.34 -0.77 0.08; Cu(s) -0.01 1.53 0.06; Cu(s) -1.35 3.66 -0.05; Cu(s) 1.34 3.67 -0.05; Cu(s) 0.00 5.86 0.05"}}, "run_times": ["a search for a fragment's poses with the learned potential PET-MAD (69 atoms): 235 s on 16 vCPUs (Intel Xeon).", "a search for a step's saddles with the learned potential PET-MAD (70 atoms): 2,940 s on 16 vCPUs (Intel Xeon).", "rev-vdW-DF2 search for a saddle and its ends in our DFT code, with the learned potential PET-MAD choosing the steps, 2 runs (70 atoms): 401 to 768 s each on 16 vCPUs (AMD EPYC).", "rev-vdW-DF2 relaxation of a slab in our DFT code (64 atoms): 33 s on 16 vCPUs (AMD EPYC).", "rev-vdW-DF2 single point on a slab in our DFT code, with a search for lower electronic states, 3 runs (64 to 70 atoms): 61 to 467 s each on 16 vCPUs (AMD EPYC, Intel Xeon).", "r²SCAN+rVV10 single point on a slab in our DFT code, with a search for lower electronic states, 2 runs (64 to 70 atoms): 156 to 238 s each on 16 vCPUs (AMD EPYC, Intel Xeon).", "optB88-vdW single point on a slab in our DFT code, with a search for lower electronic states, 2 runs (64 to 70 atoms): 51 to 156 s each on 16 vCPUs (AMD EPYC, Intel Xeon).", "RPBE single point on a slab in our DFT code, with a search for lower electronic states, 2 runs (64 to 70 atoms): 42 to 57 s each on 16 vCPUs (AMD EPYC).", "searches for saddles and their ends with a learned potential, and not DFT (70 atoms): 17 s on one shared H100.", "rev-vdW-DF2 force constants of an adsorbate by finite differences in our DFT code (70 atoms): 428 s on 16 vCPUs (AMD EPYC)."]}